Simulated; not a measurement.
{"formula": "Mn2Pd6Cu", "space_group": "P4_2/mnm", "property": "magnetic ground state among collinear orders", "method": {"name": "r²SCAN", "program": "dft", "known_error": "On metals of V to Ni other than oxides and halides in our tests, it told rightly whether a magnet has a net moment or is an antiferromagnet in 82 of 96, made strong magnets' net moments 14% too large on average, and gave moments to 13 of 22 that have no magnetic order. Its competing phases and elements may have used any of our builds. Put on one zero, their energies agreed within 0.13 meV per atom in nine of ten, but about one magnetic run in fifty ended in another state."}, "notes": ["The moments are spins alone, and a site's is that within a sphere whose radius is about 0.4 of its atom's shortest bond.", "A label such as Pd1 counts that element's sites, in the structure's order.", "Plain r²SCAN's moments in the antiferromagnetic metals that we tested were about right where the measured ones are large, but 1 to 2 μB too high where those are about 2 μB or less. Plain r²SCAN also gives moments, small or large, to many metals that have no magnetic order."], "caution": "Some of these results are doubtful; see the notes after them.", "structure": {"cell": {"a": 8.086, "c": 3.992}, "sites": [["Mn", "4f", 0.3182, 0.3182, 0], ["Pd", "4g", 0.3539, 0.6461, 0], ["Pd", "8i", 0.0121, 0.6728, 0], ["Cu", "2a", 0, 0, 0]], "relaxed_in": "r²SCAN", "starting_structure": "a calculated one from the Alexandria database"}, "values": {"magnetic_order": "antiferromagnetic", "kind_of_order_is_decided_in_this_method": true, "net_moment_μB_per_formula_unit": 0.0, "site_moments_μB": {"Mn": [4.14, -4.14], "Pd1": [0.06, -0.06]}, "list_of_orders": [{"order": "the ground state's order (spins opposed in none of the Mn–Mn pairs at 4.03 Å, none at 4.20 Å, all at 4.63 Å and none at 5.90 Å)", "energy_meV_per_magnetic_atom": -61}, {"order": "spins opposed in none of the Mn–Mn pairs at 4.03 Å, all at 4.20 Å, half at 4.63 Å and all at 5.90 Å", "energy_meV_per_magnetic_atom": -58}, {"order": "spins opposed in all of the Mn–Mn pairs at 4.03 Å, all at 4.20 Å, half at 4.63 Å and all at 5.90 Å", "energy_meV_per_magnetic_atom": -52}, {"order": "spins opposed in all of the Mn–Mn pairs at 4.03 Å, none at 4.20 Å, half at 4.63 Å and half at 5.90 Å", "energy_meV_per_magnetic_atom": -51}, {"order": "parallel spins", "energy_meV_per_magnetic_atom": 0}]}, "ground_state": {"method": "r²SCAN", "program": "dft", "energy_above_hull_meV_per_atom": 3}, "notes_on_the_results": {"notes": ["By their coarse meshes of k-points, the list's energies can be several meV off.", "Spins are parallel out to 4.16 Å, and opposed in all of the Mn–Mn pairs at 4.64 Å and in none at 5.76 Å. The spins form alternating (001) layers, 2.0 Å apart.", "This is the lowest state found from 12 collinear starts. The list's distances and energies, per Mn, are from rougher runs with fewer k-points, on the structure relaxed from parallel spins. With the two compared states relaxed and with the full k-points, this state lies 63 meV per Mn below parallel spins. The list leaves out further states, from −50 up.", "By our own fit to the orders' energies, the couplings compete. So a non-collinear order, which this search leaves out, may be lower."]}}